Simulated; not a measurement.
{"material": "amorphous Ge₅₀S₂₇Te₂₃", "nominal_atomic_percent": {"Ge": 50.0, "S": 27.0, "Te": 23.0}, "how_its_cells_were_made": "A learned potential (a NEP) cooled 6 melts of about 100 atoms (starting temperature 1200 K) at 0.7 K/ps, under 0.3 GPa, and another, PET-MAD, annealed them. VASP, in r²SCAN+rVV10 without spin, then relaxed each glass's atoms and volume at 0 K. The melts were cooled under a load, which was chosen to bring six trial glasses near their measured densities. So fast a quench leaves more disorder than a real glass has, and the composition may really crystallise or unmix.", "cell": "Number 3 of 6. One cell's values scatter about the glass's.", "atoms_in_the_cell": {"Ge": 50, "S": 27, "Te": 23}, "structure": {"method": "A learned potential's quench, last relaxed in r²SCAN+rVV10 by our DFT code.", "cubic_cell_side_angstrom": 14.061, "positions_angstrom": {"Ge": [[7.85, 6.65, 10.85], [5.91, 1.3, 9.77], [5.6, 1.15, 2.9], [0.48, 3.68, 12.8], [1.57, 0.01, 9.11], [3.57, 3.43, 0.77], [10.28, 1.89, 1.62], [10.64, 5.35, 13.22], [1.17, 8.52, 7.76], [7.81, 2.6, 6.16], [3.95, 9.66, 0.85], [3.6, 7.37, 11.71], [6.18, 12.52, 2.44], [1.1, 13.02, 6.92], [12.24, 0.44, 10.5], [13.68, 4.78, 3.7], [0.36, 2.35, 6.91], [0.1, 2.59, 2.45], [10.98, 10.88, 7.27], [9.38, 0.89, 9.16], [12.76, 12.48, 6.5], [9.35, 2.18, 11.35], [3.85, 5.66, 8.32], [9.42, 6.45, 3.56], [5.5, 7.42, 5.37], [12.2, 1.23, 3.2], [10.96, 9.15, 5.43], [9.96, 0.94, 13.38], [2.98, 11.96, 5.41], [11.56, 5.96, 6.59], [9.18, 0.5, 5.66], [12.61, 9.66, 10.04], [13.6, 7.34, 3.46], [4.93, 11.21, 8.98], [8.18, 13.27, 13.1], [4.18, 3.93, 5.97], [6.08, 4.92, 11.35], [7.3, 10.5, 1.52], [11.67, 0.48, 5.56], [0.51, 8.95, 13.59], [6.37, 11.01, 5.21], [2.15, 9.54, 5.6], [10.37, 10.32, 3.24], [1.39, 9.05, 3.2], [0.15, 7.39, 11.67], [4.6, 4.81, 3.57], [0.42, 12.39, 3.33], [4.63, 7.79, 9.49], [13.86, 0.1, 0.06], [10.6, 4.2, 11.08]], "S": [[6.03, 9.05, 0.36], [4.87, 12.19, 6.85], [12.61, 13.36, 2.04], [0.37, 10.55, 1.85], [3.29, 7.48, 5.57], [8.23, 9.31, 3.21], [4.51, 4.12, 9.99], [1.62, 2.27, 8.78], [5.69, 3.44, 2.06], [2.85, 7.97, 1.85], [11.76, 13.79, 12.75], [7.69, 2.48, 8.51], [1.15, 0.82, 5.54], [10.59, 10.44, 9.44], [2.69, 4.89, 2.37], [13.16, 2.42, 0.33], [5.98, 6.66, 3.34], [12.19, 2.03, 7.16], [9.63, 7.34, 5.93], [3.27, 9.5, 8.9], [13.15, 11.1, 4.78], [1.83, 6.05, 11.05], [12.73, 7.41, 9.98], [0.25, 13.62, 10.85], [14.04, 10.41, 8.49], [6.52, 9.06, 6.43], [12.92, 7.8, 5.66]], "Te": [[0.8, 4.76, 6.05], [9.24, 4.25, 1.06], [6.86, 8.99, 10.2], [6.25, 5.46, 6.97], [4.96, 5.98, 13.47], [2.87, 9.85, 12.49], [8.61, 12.13, 6.67], [2.22, 1.16, 2.13], [6.85, 2.54, 12.18], [5.4, 1.51, 5.63], [7.73, 13.1, 10.43], [9.64, 5.7, 9.21], [13.17, 5.83, 13.78], [3.71, 11.65, 2.46], [3.64, 13.16, 10.4], [9.14, 7.43, 13.01], [12.98, 3.32, 10.54], [8.47, 0.51, 3.0], [11.36, 7.93, 2.18], [12.72, 10.45, 12.48], [11.14, 4.38, 4.35], [9.29, 11.09, 13.98], [5.77, 13.44, 13.98]]}}, "density": {"method": "The volume that VASP's r²SCAN+rVV10 gave after the learned potential's quench.", "known_error": "It was about 4% under the measured density in 32 chalcogenide glasses and films.", "g_per_cm3": 4.44}, "thermal_conductivity": {"method": "Calculated by the harmonic theory of Allen and Feldman, in r²SCAN+rVV10 without spin, by our plane-wave PAW DFT code. That relaxed the cell's atoms again at its volume, to 0.003 eV/Å, and found its force constants by perturbation theory, at 300 eV and Γ. They were interpolated to 4×4×4 wavevectors, with the long-ranged forces of the Born charges. A mode's diffusivity sums its couplings to the others by the heat flux, and we gave that sum's delta function a Gaussian's standard deviation of 0.46 meV, which is four spacings of the lower half of the modes. The modes have Bose–Einstein statistics, and the structure is frozen at every temperature. Anharmonicity, the long free paths of sound waves, any electrons' heat and a film's interfaces are left out.", "known_error": "It usually reads low, and it failed its check on changes. For about 35 chalcogenide glasses and films at room temperature, it gave a median of about 0.75 of the measured value, and 0.6 to 1.15 for eight in ten. Most bulk selenides read about 0.7, as did Ge₂Sb₂Te₅, the best-measured film, while one laboratory's films and two Te-rich glasses mostly read high. It followed the changes among bulk Ge–Ga–Se glasses, but among like tellurides it did worse than assuming none. Other temperatures are unchecked, and many such glasses soften or crystallise below 600 K.", "at_300_k_w_per_m_k": 0.171, "along_x_y_and_z_at_300_k_w_per_m_k": [0.168, 0.182, 0.162], "by_temperature_w_per_m_k": {"100 K": 0.15, "150 K": 0.161, "200 K": 0.167, "250 K": 0.169, "300 K": 0.171, "400 K": 0.172, "500 K": 0.173, "600 K": 0.174}}, "dielectric_response": {"method": "Perturbation theory in r²SCAN+rVV10 by our DFT code, on one shifted k-point, with the ions' part from the harmonic modes at Γ. One soft mode can dominate that part in a cell.", "known_error": "These weren't checked against measurements, and defect levels in a quenched cell's gap can inflate them. In 99 chalcogenide cells the electronic constant was a median 6% above that of a method in VASP, and the static one 9%. In this cell, the program warned that the k-points may be too few for this response.", "electronic_dielectric_constant": 11.6, "static_dielectric_constant": 19.3, "mean_born_charges_e": {"Ge": 1.87, "S": -2.26, "Te": -1.41}}, "run_times": ["r²SCAN+rVV10 relaxation, perturbation theory with a field and Allen–Feldman sums in our DFT code (100 atoms): 776 s on 16 vCPUs (AMD EPYC)."]}